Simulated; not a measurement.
{"formula": "ZrSb2", "space_group": "I4/mcm", "property": "Bader charges", "method": {"name": "r²SCAN, with Bader's analysis of the density", "program": "our DFT code", "known_error": "In our tests on over 100 crystals, our DFT code's and VASP's mean charges of an element differed by 0.01 e in the median, and by about 0.3 e at most, in perchlorates, where our DFT code's match a calculation with all the electrons."}, "notes": ["A Bader charge is not an oxidation state: in a salt it's usually smaller, and in an alloy it also counts how the atoms share the space.", "Our own script averages the atoms' charges, and gives any maximum of the density on a bond between two like atoms of a non-metal or metalloid to those atoms.", "Electrons between the atoms, as in an electride, count as an atom's unless the density has a maximum there.", "The values leave out spin–orbit coupling."], "values": {"mean_charges_e": {"Zr": 1.31, "Sb": -0.66}, "mean_basin_volumes_Å3": {"Zr": 15.9, "Sb": 28.7}}, "structure": {"cell": {"a": 6.834, "c": 6.28}, "sites": [["Zr", "4a", 0, 0, 0.25], ["Sb", "8h", 0.1472, 0.6472, 0]], "relaxed_in": "r²SCAN", "starting_structure": "a calculated one from the Alexandria database"}, "ground_state": {"method": "r²SCAN", "program": "our DFT code", "energy_above_hull_meV_per_atom": 32, "magnetic_order": "none"}, "notes_on_the_results": {"notes": ["The remaining notes are on the crystal's structure and ground state.", "The crystal lies 32 meV per atom above another structure of this formula, a measured one (COD 1540268) in space group Pnnm."]}, "run_times": {"this_property": ["Our DFT code, r²SCAN single point with Bader charges (6 atoms, 576 k-points): 15 s on 4 vCPUs (AMD EPYC)."]}}